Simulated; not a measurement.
{"formula": "Cu2VO3(PO4)", "space_group": "Cm", "property": "effective masses", "method": {"name": "r²SCAN without spin–orbit coupling or phonons, as the bare bands' conductivity masses, averaged over each edge's carriers at 300 K", "program": "The DFT code and BoltzTraP2 26.3.1", "known_error": "We have no test on magnets or on bands as narrow as its electrons' and holes', whose masses depend strongly on the functional, and whose real carriers often hop as small polarons."}, "notes": ["A carrier's mass is the harmonic mean over directions.", "The distance to the next band is the least at one k-point, among the states within 0.1 eV of the edge.", "The moments are held in their order, which a real crystal may have lost at 300 K. Another order, even of nearly the same energy, can halve or double a heavy mass.", "The remaining notes are on the crystal's structure and ground state.", "r²SCAN can choose the wrong magnetic order, or give one to a crystal that really has none."], "caution": "Some of these results are doubtful; see the notes after them.", "values": {"electron_mass_mₑ": 7.5, "electron_masses_by_direction_mₑ": {"at 21° from [101]": 3.1, "at 4° from [10−1]": 24, "along b": 28}, "electron_density_of_states_mass_mₑ": 9.4, "effective_density_of_conduction_states_at_300_K_per_cm3": 7.3e+20, "distance_to_the_next_conduction_band_of_its_spin_eV": 0.07, "hole_mass_mₑ": 6.4, "hole_masses_by_direction_mₑ": {"at 7° from a": 3.0, "at 7° from the normal to the ab plane": 9.8, "along b": 26}, "hole_density_of_states_mass_mₑ": 13, "effective_density_of_valence_states_at_300_K_per_cm3": 1.1e+21, "distance_to_the_next_valence_band_of_its_spin_eV": 0.04}, "structure": {"cell": {"a": 7.282, "b": 8.116, "c": 4.823, "beta": 112.05}, "sites": [["Cu", "4b", 0, 0.1851, 0], ["V", "2a", 0.3064, 0, 0.5978], ["P", "2a", 0.7028, 0, 0.4132], ["O", "2a", 0.1126, 0, 0.2523], ["O", "2a", 0.5268, 0, 0.5238], ["O", "2a", 0.8929, 0, 0.7058], ["O", "4b", 0.196, 0.3436, 0.2366], ["O", "4b", 0.2968, 0.1659, 0.7964]], "relaxed_in": "r²SCAN", "starting_structure": "a calculated one from the Open Quantum Materials Database"}, "ground_state": {"method": "r²SCAN", "program": "dft", "energy_above_hull_meV_per_atom": 8, "magnetic_order": "antiferromagnetic"}, "notes_on_the_results": {"notes": ["The gap of these bands, 1.41 eV, is well under HSE06's, 3.60, but HSE06 can overstate the gaps of such compounds, so either may be the nearer.", "The magnetic cell is twice as large as the crystal's primitive cell. That folds the bands, so the next band can be the same one, brought from another wavevector.", "The remaining notes are on the crystal's structure and ground state.", "The crystal's relaxation moved far from the starting structure.", "Without a U, the gap in r²SCAN of a compound with moments on an open d shell can be several times too narrow."]}, "run_times": {"this_property": ["r²SCAN single point with band energies, 6 runs (22 atoms, 144 k-points, spin-polarised): from 39 s (bands at 1 k-point) to 2.3 min (bands at 320 k-points) on 16 vCPUs (AMD EPYC), summing to 9.4 min.", "BoltzTraP2, band interpolation and Boltzmann transport (22 atoms, 16 bands, 593 irreducible k-points): 10 s on 4 vCPUs (Intel Xeon).", "Together these used 2.5 vCPU-hours."]}}